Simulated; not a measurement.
{"formula": "C11H16O3", "space_group": "C222_1", "property": "orbital make-up of the electronic states", "method": {"name": "r²SCAN+rVV10, with Löwdin's projections of the states", "program": "our DFT code", "known_error": "In our tests on 61 crystals, our DFT code and VASP agreed within 0.05 eV on a centre and 1 point on a share nine times in ten, but another choice of orbitals often changes a share by 10 to 60% of itself, and typically moves a centre by 0.1 eV, or by 0.3 for an early metal's d and 0.7 for a metal's p."}, "notes": ["Our DFT code projects the states on free atoms' orbitals, made orthogonal by Löwdin's method, and our own script averages over energy, so counts and shares are approximate.", "A shell's centre is the mean energy of the middle 80% of its filled states, over all its element's atoms, and its marks are the means around their 10% and 90% points. Its count includes its share of the bonds, so a formally empty shell has one too.", "What a shell has below the lowest energy that is counted, as in the 2s bands of N, O and F, is left out, so its count can be short.", "Energies are from the valence-band top, and states are counted down to −12 eV. A shell may have gaps between its marks, so its centre is a mean and needn't be a level. Weight in a distant band can pull a mark far out, and the centre too.", "The shares of the highest filled and the lowest empty state are means over any states that are degenerate with them. Those within 0.3 eV can differ, since a flatter band nearby can outweigh that state.", "The rest of the states lies in shells that aren't named, such as most elements' outer s, or in no orbital, as between the atoms.", "The remaining notes are on the crystal's structure and ground state.", "In a crystal of molecules, the gap in r²SCAN+rVV10 was typically 35 to 45% narrower than by G₀W₀ in our tests."], "values": {"filled_shells": {"C 2p": {"electrons_per_atom": 2.9, "centre_eV": -3.66, "lower_mark_eV": -8.3, "upper_mark_eV": -0.9}, "H 1s": {"electrons_per_atom": 0.7, "centre_eV": -3.85, "lower_mark_eV": -9.1, "upper_mark_eV": -1.0}, "O 2p": {"electrons_per_atom": 4.5, "centre_eV": -3.27, "lower_mark_eV": -8.3, "upper_mark_eV": -0.4}}, "shares_within_0.3_eV_of_the_valence_band_top_percent": {"C 2p": 55, "O 2p": 30, "H 1s": 14, "the rest": 1}, "shares_within_0.3_eV_of_the_conduction_band_bottom_percent": {"C 2p": 54, "O 2p": 35, "H 1s": 4, "the rest": 7}, "shares_of_the_highest_filled_state_percent": {"C 2p": 60, "O 2p": 22, "H 1s": 16, "the rest": 2}, "shares_of_the_lowest_empty_state_percent": {"C 2p": 53, "O 2p": 35, "H 1s": 5, "the rest": 8}}, "structure": {"cell": {"a": 7.553, "b": 9.828, "c": 12.216}, "sites": [["C", "4a", 0.1599, 0, 0], ["C", "8c", 0.1235, 0.0779, 0.5034], ["C", "8c", 0.1397, 0.1467, 0.3915], ["C", "8c", 0.2097, 0.4125, 0.8233], ["C", "8c", 0.2412, 0.436, 0.1947], ["C", "8c", 0.248, 0.3621, 0.0852], ["H", "8c", 0.0152, 0.1323, 0.3467], ["H", "8c", 0.0825, 0.397, 0.8646], ["H", "8c", 0.1169, 0.3657, 0.0472], ["H", "8c", 0.1369, 0.392, 0.2455], ["H", "8c", 0.135, 0.0792, 0.7397], ["H", "8c", 0.1563, 0.2559, 0.4046], ["H", "8c", 0.2017, 0.3587, 0.7452], ["H", "8c", 0.2185, 0.2455, 0.5944], ["O", "4a", 0.3196, 0, 0], ["O", "8c", 0.0599, 0.1004, 0.9584]], "relaxed_in": "r²SCAN+rVV10", "starting_structure": "a measured one from the Crystallography Open Database"}, "ground_state": {"method": "r²SCAN+rVV10", "program": "our DFT code", "energy_above_hull_meV_per_atom": 104, "magnetic_order": "none"}, "notes_on_the_results": {"notes": ["The remaining notes are on the crystal's structure and ground state.", "Its volume ends 8% smaller than in the measured structure from which it began. The calculation leaves out thermal and zero-point expansion."]}, "run_times": {"this_property": ["Our DFT code, r²SCAN+rVV10 single point with density of states (60 atoms, 75 k-points, 500-point k-mesh for the density of states): 99 s on 16 vCPUs (AMD EPYC)."]}}